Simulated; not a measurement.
{"material": "amorphous Ba₀.₉Al₀.₁O₁.₀₅ on 4H-SiC", "family": "amorphous insulators on GaN and silicon carbide", "design": {"channel": "4H-SiC", "host": "Ba", "guest": "Al", "share": 0.1, "nitrogen": 0}, "what": "one periodic stack of amorphous Ba₀.₉Al₀.₁O₁.₀₅ and 4H-SiC(0001), with two interfaces", "formula": "Al4Ba37C120H24O55Si120", "method": "Quenched from the melt with the learned potential PET-MAD, and partly relaxed in r²SCAN with the channel's inner planes held. The barriers use this stack's line-up, HSE06 edges for the channel, and dielectric-dependent PBE0 edges for the vibrating glass. The channel is two mirrored halves, whose backs are capped with hydrogen and face each other across a gap.", "check_against_measurements": {"summary": "Barriers for holes were compared with 18 photoemission values from three groups, mostly of simple oxides on GaN. A change of insulator within one group's values was 0.63 eV off, against 1.03 eV for predicting no change, but among the metal oxides alone it was hardly better than predicting no change. Barriers for electrons failed the same check (1.6 eV off, no better than no change), and oxynitrides, the interface's own dipole and the other properties are unchecked.", "properties": {"barrier for holes": {"bar": "missed, with an error in a change of 0.63 eV, where 0.5 was allowed and predicting no change gives 1.03", "least_change_taken_as_resolved": "0.65 eV"}}, "failed": {"barrier for electrons": "an error in a change of 1.63 eV, against a bar of 0.50 and 1.60 for predicting no change"}}, "known_limit": "Against 12 measured cases on GaN and SiC, ten of this method's conduction edges were within about 0.8 eV, as often high as low. MgO's was about 3 eV too low, and that of an oxide of Al and Ti 1.5 eV too high. So a change in the barrier for electrons between insulators was no better than predicting none.", "caveats": ["By our own rule, a cell is partly crystallised if its cations' strongest Bragg peak is over half a perfect crystal's. Glassy ones have 0.15 to 0.4 of it, and some lie between.", "The hybrid's gaps of these glasses can miss those of real films by about 2 eV either way. Silica's is 9.9 eV against a measured 8.9 (Afanas'ev and Stesmans, 2000), and MgO's barriers on GaN are 2.3 eV for holes and 0.1 for electrons, against a measured 1.2 and 2.8 (Supardan and colleagues, 2019)."], "quench_ps": 13.8, "partly_crystallised": false, "strongest_bragg_peak_of_the_cations": 0.237, "barriers_ev": {"electrons": 0.281, "holes": 0.693}, "r2scan_gap_at_one_k_point_ev": 1.228, "largest_force_left_ev_angstrom": 0.509, "structure_from_learned_potential": {"lattice_angstrom": [[9.228, 5.328, 0.0], [-9.228, 5.328, 0.0], [0.0, 0.0, 53.206]], "sites_fractional": [["Si", 0.0018, 0.5019, 0.5036], ["Si", 0.1564, 0.8227, 0.5166], ["Si", 0.9981, 0.0017, 0.5167], ["Si", 0.1604, 0.3312, 0.5162], ["Si", 0.3274, 0.6587, 0.5167], ["Si", 0.3331, 0.1691, 0.5175], ["Si", 0.5021, 0.5012, 0.5164], ["Si", 0.6676, 0.8387, 0.518], ["Si", 0.4949, 0.0005, 0.5172], ["Si", 0.6676, 0.3379, 0.517], ["Si", 0.8328, 0.6716, 0.5076], ["Si", 0.8247, 0.1683, 0.5166], ["C", 0.169, 0.668, 0.5019], ["C", 0.3252, 0.9959, 0.5051], ["C", 0.165, 0.1671, 0.5043], ["C", 0.3315, 0.4964, 0.504], ["C", 0.4967, 0.8312, 0.5052], ["C", 0.5011, 0.3347, 0.5042], ["C", 0.6654, 0.6703, 0.5035], ["C", 0.8319, 0.0035, 0.5045], ["C", 0.6615, 0.1687, 0.5039], ["C", 0.8332, 0.5031, 0.5025], ["C", 0.9998, 0.8363, 0.5028], ["C", 0.995, 0.3314, 0.5026], ["Si", 0.1695, 0.6688, 0.4665], ["Si", 0.3321, 0.9997, 0.469], ["Si", 0.1671, 0.1671, 0.4686], ["Si", 0.3334, 0.4989, 0.4685], ["Si", 0.4999, 0.8333, 0.469], ["Si", 0.4991, 0.3322, 0.4686], ["Si", 0.6656, 0.6679, 0.4674], ["Si", 0.8324, 0.0007, 0.4687], ["Si", 0.6644, 0.166, 0.4685], ["Si", 0.8317, 0.4995, 0.466], ["Si", 0.0011, 0.8356, 0.4671], ["Si", 0.9993, 0.3312, 0.4668], ["C", 0.1667, 0.5, 0.456], ["C", 0.3333, 0.8333, 0.456], ["C", 0.1667, 1.0, 0.456], ["C", 0.3333, 0.3333, 0.456], ["C", 0.5, 0.6667, 0.456], ["C", 0.5, 0.1667, 0.456], ["C", 0.6667, 0.5, 0.456], ["C", 0.8333, 0.8333, 0.456], ["C", 0.6667, 1.0, 0.456], ["C", 0.8333, 0.3333, 0.456], ["C", 0.0, 0.6667, 0.456], ["C", 0.0, 0.1667, 0.456], ["Si", 0.1667, 0.5, 0.4204], ["Si", 0.3333, 0.8333, 0.4204], ["Si", 0.1667, 1.0, 0.4204], ["Si", 0.3333, 0.3333, 0.4204], ["Si", 0.5, 0.6667, 0.4204], ["Si", 0.5, 0.1667, 0.4204], ["Si", 0.6667, 0.5, 0.4204], ["Si", 0.8333, 0.8333, 0.4204], ["Si", 0.6667, 1.0, 0.4204], ["Si", 0.8333, 0.3333, 0.4204], ["Si", 0.0, 0.6667, 0.4204], ["Si", 0.0, 0.1667, 0.4204], ["C", 0.1667, 0.6667, 0.4086], ["C", 0.3333, 0.0, 0.4086], ["C", 0.1667, 0.1667, 0.4086], ["C", 0.3333, 0.5, 0.4086], ["C", 0.5, 0.8333, 0.4086], ["C", 0.5, 0.3333, 0.4086], ["C", 0.6667, 0.6667, 0.4086], ["C", 0.8333, 0.0, 0.4086], ["C", 0.6667, 0.1667, 0.4086], ["C", 0.8333, 0.5, 0.4086], ["C", 0.0, 0.8333, 0.4086], ["C", 0.0, 0.3333, 0.4086], ["Si", 0.1667, 0.6667, 0.3731], ["Si", 0.3333, 0.0, 0.3731], ["Si", 0.1667, 0.1667, 0.3731], ["Si", 0.3333, 0.5, 0.3731], ["Si", 0.5, 0.8333, 0.3731], ["Si", 0.5, 0.3333, 0.3731], ["Si", 0.6667, 0.6667, 0.3731], ["Si", 0.8333, 0.0, 0.3731], ["Si", 0.6667, 0.1667, 0.3731], ["Si", 0.8333, 0.5, 0.3731], ["Si", 0.0, 0.8333, 0.3731], ["Si", 0.0, 0.3333, 0.3731], ["C", 1.0, 0.5, 0.3614], ["C", 0.1667, 0.8333, 0.3614], ["C", 0.0, 0.0, 0.3614], ["C", 0.1667, 0.3333, 0.3614], ["C", 0.3333, 0.6667, 0.3614], ["C", 0.3333, 0.1667, 0.3614], ["C", 0.5, 0.5, 0.3614], ["C", 0.6667, 0.8333, 0.3614], ["C", 0.5, 1.0, 0.3614], ["C", 0.6667, 0.3333, 0.3614], ["C", 0.8333, 0.6667, 0.3614], ["C", 0.8333, 0.1667, 0.3614], ["Si", 1.0, 0.5, 0.3258], ["Si", 0.1667, 0.8333, 0.3258], ["Si", 0.0, 0.0, 0.3258], ["Si", 0.1667, 0.3333, 0.3258], ["Si", 0.3333, 0.6667, 0.3258], ["Si", 0.3333, 0.1667, 0.3258], ["Si", 0.5, 0.5, 0.3258], ["Si", 0.6667, 0.8333, 0.3258], ["Si", 0.5, 1.0, 0.3258], ["Si", 0.6667, 0.3333, 0.3258], ["Si", 0.8333, 0.6667, 0.3258], ["Si", 0.8333, 0.1667, 0.3258], ["C", 0.1667, 0.6667, 0.3139], ["C", 0.3333, 0.0, 0.3139], ["C", 0.1667, 0.1667, 0.3139], ["C", 0.3333, 0.5, 0.3139], ["C", 0.5, 0.8333, 0.3139], ["C", 0.5, 0.3333, 0.3139], ["C", 0.6667, 0.6667, 0.3139], ["C", 0.8333, 0.0, 0.3139], ["C", 0.6667, 0.1667, 0.3139], ["C", 0.8333, 0.5, 0.3139], ["C", 0.0, 0.8333, 0.3139], ["C", 0.0, 0.3333, 0.3139], ["H", 0.1667, 0.6667, 0.2938], ["H", 0.3333, 0.0, 0.2938], ["H", 0.1667, 0.1667, 0.2938], ["H", 0.3333, 0.5, 0.2938], ["H", 0.5, 0.8333, 0.2938], ["H", 0.5, 0.3333, 0.2938], ["H", 0.6667, 0.6667, 0.2938], ["H", 0.8333, 0.0, 0.2938], ["H", 0.6667, 0.1667, 0.2938], ["H", 0.8333, 0.5, 0.2938], ["H", 0.0, 0.8333, 0.2938], ["H", 0.0, 0.3333, 0.2938], ["Si", 0.0032, 0.5056, 0.998], ["Si", 0.1706, 0.8348, 0.9993], ["Si", 0.0013, 0.996, 0.9969], ["Si", 0.1691, 0.3349, 0.9989], ["Si", 0.3338, 0.6654, 0.9976], ["Si", 0.3317, 0.1627, 0.009], ["Si", 0.4975, 0.4977, 0.9996], ["Si", 0.6648, 0.8369, 0.9981], ["Si", 0.5021, 0.011, 0.9984], ["Si", 0.6706, 0.3333, 0.0066], ["Si", 0.8264, 0.6668, 0.9982], ["Si", 0.8398, 0.1731, 0.9981], ["C", 0.1688, 0.668, 0.0112], ["C", 0.3344, 0.9988, 0.0133], ["C", 0.1656, 0.1654, 0.0116], ["C", 0.3339, 0.4997, 0.0115], ["C", 0.4987, 0.8386, 0.0102], ["C", 0.5014, 0.332, 0.0127], ["C", 0.6627, 0.6672, 0.0112], ["C", 0.8369, 0.0025, 0.0102], ["C", 0.6712, 0.1678, 0.0122], ["C", 0.8341, 0.5032, 0.0113], ["C", 0.9992, 0.831, 0.0106], ["C", 0.0036, 0.3381, 0.0109], ["Si", 0.1672, 0.6663, 0.0466], ["Si", 0.3331, 0.998, 0.0485], ["Si", 0.1646, 0.1659, 0.0478], ["Si", 0.3333, 0.5012, 0.0468], ["Si", 0.4996, 0.8339, 0.0462], ["Si", 0.5008, 0.3342, 0.0489], ["Si", 0.6659, 0.668, 0.0467], ["Si", 0.8341, 1.0, 0.0461], ["Si", 0.668, 0.1658, 0.0478], ["Si", 0.8347, 0.5014, 0.0475], ["Si", 0.999, 0.8327, 0.0464], ["Si", 0.0013, 0.3348, 0.0465], ["C", 0.1667, 0.5, 0.0591], ["C", 0.3333, 0.8333, 0.0591], ["C", 0.1667, 1.0, 0.0591], ["C", 0.3333, 0.3333, 0.0591], ["C", 0.5, 0.6667, 0.0591], ["C", 0.5, 0.1667, 0.0591], ["C", 0.6667, 0.5, 0.0591], ["C", 0.8333, 0.8333, 0.0591], ["C", 0.6667, 1.0, 0.0591], ["C", 0.8333, 0.3333, 0.0591], ["C", 0.0, 0.6667, 0.0591], ["C", 0.0, 0.1667, 0.0591], ["Si", 0.1667, 0.5, 0.0946], ["Si", 0.3333, 0.8333, 0.0946], ["Si", 0.1667, 1.0, 0.0946], ["Si", 0.3333, 0.3333, 0.0946], ["Si", 0.5, 0.6667, 0.0946], ["Si", 0.5, 0.1667, 0.0946], ["Si", 0.6667, 0.5, 0.0946], ["Si", 0.8333, 0.8333, 0.0946], ["Si", 0.6667, 1.0, 0.0946], ["Si", 0.8333, 0.3333, 0.0946], ["Si", 0.0, 0.6667, 0.0946], ["Si", 0.0, 0.1667, 0.0946], ["C", 0.1667, 0.6667, 0.1065], ["C", 0.3333, 0.0, 0.1065], ["C", 0.1667, 0.1667, 0.1065], ["C", 0.3333, 0.5, 0.1065], ["C", 0.5, 0.8333, 0.1065], ["C", 0.5, 0.3333, 0.1065], ["C", 0.6667, 0.6667, 0.1065], ["C", 0.8333, 0.0, 0.1065], ["C", 0.6667, 0.1667, 0.1065], ["C", 0.8333, 0.5, 0.1065], ["C", 0.0, 0.8333, 0.1065], ["C", 0.0, 0.3333, 0.1065], ["Si", 0.1667, 0.6667, 0.142], ["Si", 0.3333, 0.0, 0.142], ["Si", 0.1667, 0.1667, 0.142], ["Si", 0.3333, 0.5, 0.142], ["Si", 0.5, 0.8333, 0.142], ["Si", 0.5, 0.3333, 0.142], ["Si", 0.6667, 0.6667, 0.142], ["Si", 0.8333, 0.0, 0.142], ["Si", 0.6667, 0.1667, 0.142], ["Si", 0.8333, 0.5, 0.142], ["Si", 0.0, 0.8333, 0.142], ["Si", 0.0, 0.3333, 0.142], ["C", 1.0, 0.5, 0.1537], ["C", 0.1667, 0.8333, 0.1537], ["C", 0.0, 0.0, 0.1537], ["C", 0.1667, 0.3333, 0.1537], ["C", 0.3333, 0.6667, 0.1537], ["C", 0.3333, 0.1667, 0.1537], ["C", 0.5, 0.5, 0.1537], ["C", 0.6667, 0.8333, 0.1537], ["C", 0.5, 1.0, 0.1537], ["C", 0.6667, 0.3333, 0.1537], ["C", 0.8333, 0.6667, 0.1537], ["C", 0.8333, 0.1667, 0.1537], ["Si", 1.0, 0.5, 0.1893], ["Si", 0.1667, 0.8333, 0.1893], ["Si", 0.0, 0.0, 0.1893], ["Si", 0.1667, 0.3333, 0.1893], ["Si", 0.3333, 0.6667, 0.1893], ["Si", 0.3333, 0.1667, 0.1893], ["Si", 0.5, 0.5, 0.1893], ["Si", 0.6667, 0.8333, 0.1893], ["Si", 0.5, 1.0, 0.1893], ["Si", 0.6667, 0.3333, 0.1893], ["Si", 0.8333, 0.6667, 0.1893], ["Si", 0.8333, 0.1667, 0.1893], ["C", 0.1667, 0.6667, 0.2011], ["C", 0.3333, 0.0, 0.2011], ["C", 0.1667, 0.1667, 0.2011], ["C", 0.3333, 0.5, 0.2011], ["C", 0.5, 0.8333, 0.2011], ["C", 0.5, 0.3333, 0.2011], ["C", 0.6667, 0.6667, 0.2011], ["C", 0.8333, 0.0, 0.2011], ["C", 0.6667, 0.1667, 0.2011], ["C", 0.8333, 0.5, 0.2011], ["C", 0.0, 0.8333, 0.2011], ["C", 0.0, 0.3333, 0.2011], ["H", 0.1667, 0.6667, 0.2213], ["H", 0.3333, 0.0, 0.2213], ["H", 0.1667, 0.1667, 0.2213], ["H", 0.3333, 0.5, 0.2213], ["H", 0.5, 0.8333, 0.2213], ["H", 0.5, 0.3333, 0.2213], ["H", 0.6667, 0.6667, 0.2213], ["H", 0.8333, 0.0, 0.2213], ["H", 0.6667, 0.1667, 0.2213], ["H", 0.8333, 0.5, 0.2213], ["H", 0.0, 0.8333, 0.2213], ["H", 0.0, 0.3333, 0.2213], ["O", 0.0531, 0.3666, 0.8766], ["O", 0.2015, 0.7566, 0.7834], ["O", 0.1133, 0.7715, 0.5454], ["Ba", 0.5444, 0.4128, 0.7427], ["O", 0.2097, 0.1793, 0.6106], ["O", 0.8581, 0.1766, 0.731], ["O", 0.0236, 0.4578, 0.8014], ["Ba", 0.6197, 0.8546, 0.6383], ["O", 0.3404, 0.1815, 0.5479], ["Ba", 0.0714, 0.8855, 0.7979], ["O", 0.7212, 0.3608, 0.7096], ["O", 0.437, 0.9351, 0.7243], ["Ba", 0.0268, 0.1264, 0.6464], ["Ba", 0.1856, 0.9737, 0.5774], ["O", 0.0961, 0.1669, 0.6963], ["O", 0.1647, 0.517, 0.7259], ["O", 0.4148, 0.4016, 0.9105], ["O", 0.3313, 0.6512, 0.9674], ["O", 0.1805, 0.6796, 0.9106], ["Ba", 0.4208, 0.86, 0.9366], ["O", 0.6787, 0.3272, 0.7719], ["O", 0.6636, 0.7632, 0.6776], ["O", 0.1294, 0.3268, 0.546], ["Ba", 0.9817, 0.4677, 0.5615], ["Ba", 0.4904, 0.3212, 0.8719], ["Ba", 0.7417, 0.5557, 0.6808], ["Ba", 0.6049, 0.6319, 0.9354], ["O", 0.8758, 0.3462, 0.6035], ["O", 0.1736, 0.3184, 0.969], ["O", 0.6599, 0.8386, 0.9678], ["O", 0.9985, 0.5213, 0.968], ["Ba", 0.4584, 0.8051, 0.5768], ["Al", 0.8059, 0.331, 0.6355], ["O", 0.978, 0.9415, 0.7571], ["O", 0.4947, 0.6068, 0.6068], ["Ba", 0.8349, 0.0217, 0.9382], ["Ba", 0.0155, 0.5826, 0.8712], ["Ba", 0.2017, 0.9223, 0.7235], ["Ba", 0.3541, 0.6918, 0.7544], ["Ba", 0.3277, 0.3862, 0.5756], ["O", 0.351, 0.4579, 0.7795], ["Ba", 0.5528, 0.6459, 0.8041], ["O", 0.8373, 0.8994, 0.6097], ["O", 0.6126, 0.8463, 0.9085], ["Al", 0.2846, 0.2198, 0.6965], ["O", 0.7455, 0.3556, 0.8627], ["O", 0.7062, 0.3782, 0.5463], ["O", 0.5011, 0.0546, 0.9697], ["Ba", 0.5889, 0.1989, 0.5833], ["O", 0.9304, 0.4906, 0.6528], ["O", 0.1992, 0.859, 0.9697], ["O", 0.8374, 0.1869, 0.9683], ["O", 0.3426, 0.7644, 0.6551], ["Ba", 0.6387, 0.0884, 0.7551], ["O", 0.2986, 0.0895, 0.6775], ["Ba", 0.9134, 0.4902, 0.747], ["O", 0.454, 0.477, 0.8448], ["Ba", 0.3674, 0.6042, 0.8755], ["Ba", 0.4212, 0.3721, 0.639], ["O", 0.6513, 0.784, 0.7576], ["O", 0.6756, 0.8391, 0.5482], ["O", 0.2915, 0.6332, 0.5463], ["O", 0.433, 0.395, 0.6895], ["O", 0.2823, 0.6345, 0.8293], ["Ba", 0.8217, 0.9362, 0.7119], ["Ba", 0.1135, 0.2485, 0.7462], ["Ba", 0.3239, 0.2293, 0.9475], ["O", 0.8263, 0.1922, 0.5464], ["Al", 0.147, 0.6417, 0.8104], ["Ba", 0.7861, 0.4579, 0.8119], ["Ba", 0.5679, 0.1369, 0.685], ["Ba", 0.1937, 0.373, 0.8181], ["O", 0.798, 0.1756, 0.6515], ["O", 0.1933, 0.4029, 0.6548], ["O", 0.8081, 0.6834, 0.7875], ["Ba", 0.0164, 0.7379, 0.94], ["O", 0.0169, 0.9989, 0.9666], ["O", 0.8218, 0.6763, 0.7311], ["O", 0.6308, 0.3141, 0.636], ["O", 0.0413, 0.6944, 0.8288], ["Ba", 0.9268, 0.1068, 0.5801], ["Al", 0.8117, 0.7699, 0.7584], ["Ba", 0.1205, 0.4503, 0.9358], ["O", 0.4938, 0.0069, 0.5473], ["O", 0.4877, 0.4582, 0.9703], ["Ba", 0.3761, 0.6151, 0.6887], ["O", 0.3832, 0.9557, 0.6034], ["Ba", 0.2443, 0.9139, 0.6418], ["O", 0.5255, 0.5204, 0.5461], ["O", 0.9986, 0.9854, 0.5466], ["Ba", 0.9763, 0.3491, 0.6906], ["Ba", 0.7245, 0.6835, 0.581], ["Ba", 0.8177, 0.1826, 0.8681], ["O", 0.3091, 0.1868, 0.7288], ["O", 0.8089, 0.6554, 0.9683], ["Ba", 0.1615, 0.553, 0.6279]]}, "structure_after_r2scan": {"lattice_angstrom": [[9.228, 5.328, 0.0], [-9.228, 5.328, 0.0], [0.0, 0.0, 53.206]], "sites_fractional": [["Si", 0.002, 0.5017, 0.5051], ["Si", 0.1527, 0.819, 0.5164], ["Si", 0.9998, 0.0005, 0.5163], ["Si", 0.1611, 0.3297, 0.5163], ["Si", 0.3251, 0.6569, 0.5163], ["Si", 0.3333, 0.167, 0.5176], ["Si", 0.4992, 0.4998, 0.5164], ["Si", 0.6694, 0.8377, 0.5175], ["Si", 0.4939, 0.9968, 0.5172], ["Si", 0.6673, 0.3373, 0.517], ["Si", 0.8333, 0.6699, 0.5078], ["Si", 0.8241, 0.167, 0.5161], ["C", 0.1681, 0.6671, 0.5015], ["C", 0.3247, 0.9938, 0.5053], ["C", 0.1662, 0.1664, 0.5042], ["C", 0.3303, 0.4953, 0.5038], ["C", 0.4969, 0.8292, 0.5051], ["C", 0.5005, 0.3338, 0.5043], ["C", 0.6651, 0.6681, 0.5036], ["C", 0.8331, 0.0033, 0.5043], ["C", 0.6602, 0.1669, 0.5039], ["C", 0.8329, 0.5013, 0.5021], ["C", 0.9988, 0.835, 0.5023], ["C", 0.9955, 0.3312, 0.5028], ["Si", 0.1691, 0.6683, 0.4665], ["Si", 0.3315, 0.9989, 0.4692], ["Si", 0.1674, 0.1671, 0.4687], ["Si", 0.3331, 0.4983, 0.4685], ["Si", 0.4999, 0.8327, 0.4691], ["Si", 0.499, 0.3319, 0.4688], ["Si", 0.6658, 0.6675, 0.4675], ["Si", 0.8327, 0.0008, 0.4687], ["Si", 0.6639, 0.1656, 0.4686], ["Si", 0.8318, 0.4992, 0.466], ["Si", 0.0007, 0.8352, 0.467], ["Si", 0.9997, 0.3316, 0.467], ["C", 0.1667, 0.5, 0.456], ["C", 0.3333, 0.8333, 0.456], ["C", 0.1667, 1.0, 0.456], ["C", 0.3333, 0.3333, 0.456], ["C", 0.5, 0.6667, 0.456], ["C", 0.5, 0.1667, 0.456], ["C", 0.6667, 0.5, 0.456], ["C", 0.8333, 0.8333, 0.456], ["C", 0.6667, 1.0, 0.456], ["C", 0.8333, 0.3333, 0.456], ["C", 0.0, 0.6667, 0.456], ["C", 0.0, 0.1667, 0.456], ["Si", 0.1667, 0.5, 0.4204], ["Si", 0.3333, 0.8333, 0.4204], ["Si", 0.1667, 1.0, 0.4204], ["Si", 0.3333, 0.3333, 0.4204], ["Si", 0.5, 0.6667, 0.4204], ["Si", 0.5, 0.1667, 0.4204], ["Si", 0.6667, 0.5, 0.4204], ["Si", 0.8333, 0.8333, 0.4204], ["Si", 0.6667, 1.0, 0.4204], ["Si", 0.8333, 0.3333, 0.4204], ["Si", 0.0, 0.6667, 0.4204], ["Si", 0.0, 0.1667, 0.4204], ["C", 0.1667, 0.6667, 0.4086], ["C", 0.3333, 0.0, 0.4086], ["C", 0.1667, 0.1667, 0.4086], ["C", 0.3333, 0.5, 0.4086], ["C", 0.5, 0.8333, 0.4086], ["C", 0.5, 0.3333, 0.4086], ["C", 0.6667, 0.6667, 0.4086], ["C", 0.8333, 0.0, 0.4086], ["C", 0.6667, 0.1667, 0.4086], ["C", 0.8333, 0.5, 0.4086], ["C", 0.0, 0.8333, 0.4086], ["C", 0.0, 0.3333, 0.4086], ["Si", 0.1667, 0.6667, 0.3731], ["Si", 0.3333, 0.0, 0.3731], ["Si", 0.1667, 0.1667, 0.3731], ["Si", 0.3333, 0.5, 0.3731], ["Si", 0.5, 0.8333, 0.3731], ["Si", 0.5, 0.3333, 0.3731], ["Si", 0.6667, 0.6667, 0.3731], ["Si", 0.8333, 0.0, 0.3731], ["Si", 0.6667, 0.1667, 0.3731], ["Si", 0.8333, 0.5, 0.3731], ["Si", 0.0, 0.8333, 0.3731], ["Si", 0.0, 0.3333, 0.3731], ["C", 1.0, 0.5, 0.3614], ["C", 0.1667, 0.8333, 0.3614], ["C", 0.0, 0.0, 0.3614], ["C", 0.1667, 0.3333, 0.3614], ["C", 0.3333, 0.6667, 0.3614], ["C", 0.3333, 0.1667, 0.3614], ["C", 0.5, 0.5, 0.3614], ["C", 0.6667, 0.8333, 0.3614], ["C", 0.5, 1.0, 0.3614], ["C", 0.6667, 0.3333, 0.3614], ["C", 0.8333, 0.6667, 0.3614], ["C", 0.8333, 0.1667, 0.3614], ["Si", 1.0, 0.5, 0.3258], ["Si", 0.1667, 0.8333, 0.3258], ["Si", 0.0, 0.0, 0.3258], ["Si", 0.1667, 0.3333, 0.3258], ["Si", 0.3333, 0.6667, 0.3258], ["Si", 0.3333, 0.1667, 0.3258], ["Si", 0.5, 0.5, 0.3258], ["Si", 0.6667, 0.8333, 0.3258], ["Si", 0.5, 1.0, 0.3258], ["Si", 0.6667, 0.3333, 0.3258], ["Si", 0.8333, 0.6667, 0.3258], ["Si", 0.8333, 0.1667, 0.3258], ["C", 0.1667, 0.6667, 0.3139], ["C", 0.3333, 0.0, 0.3139], ["C", 0.1667, 0.1667, 0.3139], ["C", 0.3333, 0.5, 0.3139], ["C", 0.5, 0.8333, 0.3139], ["C", 0.5, 0.3333, 0.3139], ["C", 0.6667, 0.6667, 0.3139], ["C", 0.8333, 0.0, 0.3139], ["C", 0.6667, 0.1667, 0.3139], ["C", 0.8333, 0.5, 0.3139], ["C", 0.0, 0.8333, 0.3139], ["C", 0.0, 0.3333, 0.3139], ["H", 0.1667, 0.6667, 0.2938], ["H", 0.3333, 0.0, 0.2938], ["H", 0.1667, 0.1667, 0.2938], ["H", 0.3333, 0.5, 0.2938], ["H", 0.5, 0.8333, 0.2938], ["H", 0.5, 0.3333, 0.2938], ["H", 0.6667, 0.6667, 0.2938], ["H", 0.8333, 0.0, 0.2938], ["H", 0.6667, 0.1667, 0.2938], ["H", 0.8333, 0.5, 0.2938], ["H", 0.0, 0.8333, 0.2938], ["H", 0.0, 0.3333, 0.2938], ["Si", 0.004, 0.5029, 0.9978], ["Si", 0.1711, 0.8339, 0.9993], ["Si", 0.0027, 0.9956, 0.9976], ["Si", 0.1694, 0.3332, 0.9991], ["Si", 0.3344, 0.6645, 0.9978], ["Si", 0.3316, 0.1625, 0.0094], ["Si", 0.4984, 0.4979, 0.0], ["Si", 0.6655, 0.8374, 0.9977], ["Si", 0.502, 0.0125, 0.9987], ["Si", 0.6707, 0.3325, 0.0065], ["Si", 0.8284, 0.6668, 0.998], ["Si", 0.8389, 0.1719, 0.9983], ["C", 0.1691, 0.6668, 0.011], ["C", 0.3337, 0.9984, 0.0133], ["C", 0.1655, 0.1647, 0.0121], ["C", 0.3343, 0.4993, 0.0117], ["C", 0.4994, 0.8388, 0.0099], ["C", 0.5017, 0.3318, 0.013], ["C", 0.6644, 0.668, 0.0109], ["C", 0.8367, 0.0015, 0.0101], ["C", 0.6713, 0.1675, 0.0124], ["C", 0.8349, 0.5024, 0.0109], ["C", 0.0001, 0.8301, 0.0107], ["C", 0.0037, 0.3365, 0.0109], ["Si", 0.1671, 0.666, 0.0464], ["Si", 0.3327, 0.9977, 0.0485], ["Si", 0.1646, 0.1656, 0.048], ["Si", 0.3333, 0.5012, 0.0468], ["Si", 0.4997, 0.8342, 0.046], ["Si", 0.5006, 0.334, 0.0491], ["Si", 0.6662, 0.6683, 0.0465], ["Si", 0.834, 0.9998, 0.046], ["Si", 0.6681, 0.1659, 0.0479], ["Si", 0.8348, 0.501, 0.0474], ["Si", 0.9989, 0.8322, 0.0464], ["Si", 0.0014, 0.3347, 0.0464], ["C", 0.1667, 0.5, 0.0591], ["C", 0.3333, 0.8333, 0.0591], ["C", 0.1667, 1.0, 0.0591], ["C", 0.3333, 0.3333, 0.0591], ["C", 0.5, 0.6667, 0.0591], ["C", 0.5, 0.1667, 0.0591], ["C", 0.6667, 0.5, 0.0591], ["C", 0.8333, 0.8333, 0.0591], ["C", 0.6667, 1.0, 0.0591], ["C", 0.8333, 0.3333, 0.0591], ["C", 0.0, 0.6667, 0.0591], ["C", 0.0, 0.1667, 0.0591], ["Si", 0.1667, 0.5, 0.0946], ["Si", 0.3333, 0.8333, 0.0946], ["Si", 0.1667, 1.0, 0.0946], ["Si", 0.3333, 0.3333, 0.0946], ["Si", 0.5, 0.6667, 0.0946], ["Si", 0.5, 0.1667, 0.0946], ["Si", 0.6667, 0.5, 0.0946], ["Si", 0.8333, 0.8333, 0.0946], ["Si", 0.6667, 1.0, 0.0946], ["Si", 0.8333, 0.3333, 0.0946], ["Si", 0.0, 0.6667, 0.0946], ["Si", 0.0, 0.1667, 0.0946], ["C", 0.1667, 0.6667, 0.1065], ["C", 0.3333, 0.0, 0.1065], ["C", 0.1667, 0.1667, 0.1065], ["C", 0.3333, 0.5, 0.1065], ["C", 0.5, 0.8333, 0.1065], ["C", 0.5, 0.3333, 0.1065], ["C", 0.6667, 0.6667, 0.1065], ["C", 0.8333, 0.0, 0.1065], ["C", 0.6667, 0.1667, 0.1065], ["C", 0.8333, 0.5, 0.1065], ["C", 0.0, 0.8333, 0.1065], ["C", 0.0, 0.3333, 0.1065], ["Si", 0.1667, 0.6667, 0.142], ["Si", 0.3333, 0.0, 0.142], ["Si", 0.1667, 0.1667, 0.142], ["Si", 0.3333, 0.5, 0.142], ["Si", 0.5, 0.8333, 0.142], ["Si", 0.5, 0.3333, 0.142], ["Si", 0.6667, 0.6667, 0.142], ["Si", 0.8333, 0.0, 0.142], ["Si", 0.6667, 0.1667, 0.142], ["Si", 0.8333, 0.5, 0.142], ["Si", 0.0, 0.8333, 0.142], ["Si", 0.0, 0.3333, 0.142], ["C", 1.0, 0.5, 0.1537], ["C", 0.1667, 0.8333, 0.1537], ["C", 0.0, 0.0, 0.1537], ["C", 0.1667, 0.3333, 0.1537], ["C", 0.3333, 0.6667, 0.1537], ["C", 0.3333, 0.1667, 0.1537], ["C", 0.5, 0.5, 0.1537], ["C", 0.6667, 0.8333, 0.1537], ["C", 0.5, 1.0, 0.1537], ["C", 0.6667, 0.3333, 0.1537], ["C", 0.8333, 0.6667, 0.1537], ["C", 0.8333, 0.1667, 0.1537], ["Si", 1.0, 0.5, 0.1893], ["Si", 0.1667, 0.8333, 0.1893], ["Si", 0.0, 0.0, 0.1893], ["Si", 0.1667, 0.3333, 0.1893], ["Si", 0.3333, 0.6667, 0.1893], ["Si", 0.3333, 0.1667, 0.1893], ["Si", 0.5, 0.5, 0.1893], ["Si", 0.6667, 0.8333, 0.1893], ["Si", 0.5, 1.0, 0.1893], ["Si", 0.6667, 0.3333, 0.1893], ["Si", 0.8333, 0.6667, 0.1893], ["Si", 0.8333, 0.1667, 0.1893], ["C", 0.1667, 0.6667, 0.2011], ["C", 0.3333, 0.0, 0.2011], ["C", 0.1667, 0.1667, 0.2011], ["C", 0.3333, 0.5, 0.2011], ["C", 0.5, 0.8333, 0.2011], ["C", 0.5, 0.3333, 0.2011], ["C", 0.6667, 0.6667, 0.2011], ["C", 0.8333, 0.0, 0.2011], ["C", 0.6667, 0.1667, 0.2011], ["C", 0.8333, 0.5, 0.2011], ["C", 0.0, 0.8333, 0.2011], ["C", 0.0, 0.3333, 0.2011], ["H", 0.1667, 0.6667, 0.2213], ["H", 0.3333, 0.0, 0.2213], ["H", 0.1667, 0.1667, 0.2213], ["H", 0.3333, 0.5, 0.2213], ["H", 0.5, 0.8333, 0.2213], ["H", 0.5, 0.3333, 0.2213], ["H", 0.6667, 0.6667, 0.2213], ["H", 0.8333, 0.0, 0.2213], ["H", 0.6667, 0.1667, 0.2213], ["H", 0.8333, 0.5, 0.2213], ["H", 0.0, 0.8333, 0.2213], ["H", 0.0, 0.3333, 0.2213], ["O", 0.0096, 0.3089, 0.8887], ["O", 0.191, 0.7255, 0.7845], ["O", 0.0999, 0.7613, 0.5448], ["Ba", 0.5551, 0.3861, 0.7493], ["O", 0.242, 0.1653, 0.6139], ["O", 0.8461, 0.1267, 0.7273], ["O", 0.0454, 0.4378, 0.8088], ["Ba", 0.6291, 0.833, 0.6382], ["O", 0.3424, 0.1775, 0.548], ["Ba", 0.0845, 0.8688, 0.8014], ["O", 0.7388, 0.3494, 0.7152], ["O", 0.4547, 0.9154, 0.7332], ["Ba", 0.0412, 0.1253, 0.6451], ["Ba", 0.1888, 0.9628, 0.5773], ["O", 0.1139, 0.1463, 0.6959], ["O", 0.1613, 0.4901, 0.7288], ["O", 0.425, 0.3863, 0.9152], ["O", 0.3351, 0.6502, 0.9675], ["O", 0.2068, 0.6769, 0.9085], ["Ba", 0.4357, 0.8622, 0.9388], ["O", 0.6981, 0.3001, 0.7769], ["O", 0.6599, 0.731, 0.6784], ["O", 0.1309, 0.3216, 0.5463], ["Ba", 0.9816, 0.452, 0.5629], ["Ba", 0.4942, 0.3215, 0.8751], ["Ba", 0.7348, 0.5235, 0.6852], ["Ba", 0.6073, 0.6263, 0.9373], ["O", 0.874, 0.3182, 0.6053], ["O", 0.1742, 0.3111, 0.9693], ["O", 0.6612, 0.8406, 0.9671], ["O", 0.0029, 0.5151, 0.9676], ["Ba", 0.4643, 0.7859, 0.5756], ["Al", 0.791, 0.2895, 0.6367], ["O", 0.9956, 0.9338, 0.7614], ["O", 0.515, 0.5909, 0.6061], ["Ba", 0.857, 0.0334, 0.9391], ["Ba", 0.0132, 0.5366, 0.8734], ["Ba", 0.2217, 0.9116, 0.7294], ["Ba", 0.3582, 0.664, 0.7574], ["Ba", 0.3264, 0.3717, 0.5768], ["O", 0.3881, 0.4509, 0.7838], ["Ba", 0.584, 0.6532, 0.8073], ["O", 0.8463, 0.8879, 0.6084], ["O", 0.627, 0.8748, 0.9027], ["Al", 0.302, 0.199, 0.6999], ["O", 0.7352, 0.3342, 0.8653], ["O", 0.7086, 0.3815, 0.5463], ["O", 0.5006, 0.0603, 0.97], ["Ba", 0.5872, 0.1865, 0.5822], ["O", 0.9012, 0.4489, 0.6555], ["O", 0.2016, 0.8565, 0.9694], ["O", 0.8338, 0.1834, 0.9684], ["O", 0.3552, 0.7585, 0.6571], ["Ba", 0.6702, 0.0516, 0.7611], ["O", 0.3284, 0.059, 0.6878], ["Ba", 0.9237, 0.4849, 0.7501], ["O", 0.4775, 0.4958, 0.8497], ["Ba", 0.4177, 0.6678, 0.8748], ["Ba", 0.4408, 0.3783, 0.6396], ["O", 0.6738, 0.7889, 0.764], ["O", 0.6855, 0.8406, 0.5477], ["O", 0.2837, 0.6292, 0.5456], ["O", 0.4405, 0.3729, 0.6902], ["O", 0.3212, 0.6458, 0.8281], ["Ba", 0.8409, 0.9049, 0.7097], ["Ba", 0.1084, 0.2196, 0.7463], ["Ba", 0.3319, 0.2139, 0.9509], ["O", 0.8242, 0.1904, 0.546], ["Al", 0.1628, 0.6281, 0.8133], ["Ba", 0.801, 0.4374, 0.8154], ["Ba", 0.593, 0.1029, 0.695], ["Ba", 0.234, 0.3736, 0.821], ["O", 0.7941, 0.1416, 0.6535], ["O", 0.1976, 0.4001, 0.6538], ["O", 0.8263, 0.6689, 0.7899], ["Ba", 0.0237, 0.7189, 0.9402], ["O", 0.0222, 0.9985, 0.9674], ["O", 0.8278, 0.6698, 0.7341], ["O", 0.6091, 0.2556, 0.6341], ["O", 0.0634, 0.6818, 0.8331], ["Ba", 0.9121, 0.0867, 0.5783], ["Al", 0.8276, 0.765, 0.7618], ["Ba", 0.1369, 0.4427, 0.9348], ["O", 0.4921, 0.9957, 0.5473], ["O", 0.4922, 0.4587, 0.9707], ["Ba", 0.3783, 0.5916, 0.6889], ["O", 0.3869, 0.9316, 0.6001], ["Ba", 0.3306, 0.9747, 0.6423], ["O", 0.5152, 0.5194, 0.5463], ["O", 0.0052, 0.9834, 0.5462], ["Ba", 0.9797, 0.327, 0.6918], ["Ba", 0.7341, 0.6721, 0.5781], ["Ba", 0.7785, 0.1335, 0.8749], ["O", 0.3166, 0.1821, 0.7334], ["O", 0.8156, 0.6579, 0.9678], ["Ba", 0.1461, 0.5632, 0.6327]]}, "definitions": "The barrier for holes is the channel's valence edge less the insulator's, and that for electrons is the insulator's conduction edge less the channel's. By our own rule, the glass's valence edge passes over one filled level for every 20 anions, which in oxides usually puts it 0.2 to 0.7 eV under the highest, and with nitrogen can put it further. Its conduction edge passes over up to as many empty levels that are spread over fewer than ten atoms.", "run_times": ["r²SCAN and HSE06 on the channel's crystal (8 atoms): 8 s on 16 vCPUs (Intel Xeon).", "melt, quench and vibrations of the glass with PET-MAD, 6 runs (90 atoms): 2,175 to 2,946 s each on 4 vCPUs (AMD EPYC).", "r²SCAN relaxation of the glass in the DFT code, 6 runs (90 atoms): 245 to 1,020 s each on 16 vCPUs (AMD EPYC, Intel Xeon).", "levels of the glass in the DFT code, once with HSE06 and twice with dielectric-dependent PBE0, 6 runs (90 atoms): 290 to 783 s each on 16 vCPUs (AMD EPYC, Intel Xeon).", "melt and quench of the insulator on the channel with PET-MAD, 10 runs (264 atoms): 1,151 to 4,107 s each on 16 vCPUs (AMD EPYC).", "r²SCAN relaxation of the stack in the DFT code, 10 runs (360 atoms): 385 to 1,014 s each on 16 vCPUs (AMD EPYC, Intel Xeon)."]}